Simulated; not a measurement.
{"formula": "NdAlGe2O7", "space_group": "P2_1/c", "property": "electric field gradients and quadrupole couplings", "method": {"name": "r²SCAN", "program": "our DFT code", "known_error": "In our tests on 74 crystals, 83 quadrupole couplings of various elements lay typically 10% from the measured ones, and within 25% four times in five, though small ones can be far off."}, "notes": ["The gradients are for atoms at rest. Vzz is the tensor's principal value of largest size. A coupling is the size of eQVzz/h, for the isotope's tabulated quadrupole moment Q (Stone, IAEA, INDC(NDS)-0833, 2021). A site's number counts its element's sites in the structure's order.", "Any hyperfine field from the 4f moments of Nd is left out.", "The remaining notes are on the crystal's structure and ground state.", "Nd is calculated as trivalent, with its 4f electrons held in the core, so their moment and levels are left out. Its PAW file is pslibrary's, regenerated with an added f projector that was set by agreement with VASP.", "The gap in r²SCAN is usually too narrow, but the 4f levels that are left out, above all Pr's and Tb's, can really lie inside a wide gap, and make the real one narrower still."], "caution": "Some of these results are doubtful; see the notes after them.", "structure": {"cell": {"a": 7.238, "b": 6.536, "c": 12.754, "beta": 117.55}, "sites": [["Nd", "4e", 0.2363, 0.1473, 0.4741], ["Al", "4e", 0.2133, 0.103, 0.7301], ["Ge", "4e", 0.2093, 0.6571, 0.4508], ["Ge", "4e", 0.3018, 0.59, 0.7197], ["O", "4e", 0.0046, 0.6622, 0.9149], ["O", "4e", 0.1606, 0.6814, 0.1873], ["O", "4e", 0.2023, 0.051, 0.8644], ["O", "4e", 0.2237, 0.1156, 0.277], ["O", "4e", 0.2473, 0.5026, 0.5736], ["O", "4e", 0.407, 0.6763, 0.9761], ["O", "4e", 0.4283, 0.1216, 0.6979]], "relaxed_in": "r²SCAN", "starting_structure": "a calculated one from the Materials Project"}, "values": {"sites": {"Nd": {"Vzz_1e21_V_per_m2": null}, "Al": {"Vzz_1e21_V_per_m2": -1.63, "asymmetry": 0.54, "Vzz_axis": "at 13° to its shortest bond (to O)", "isotope": "27Al", "quadrupole_coupling_size_MHz": 5.77, "highest_NQR_line_MHz": 1.65}, "Ge1": {"Vzz_1e21_V_per_m2": -7.21, "asymmetry": 0.85, "isotope": "73Ge", "quadrupole_coupling_size_MHz": 34.2, "highest_NQR_line_MHz": 5.35}, "Ge2": {"Vzz_1e21_V_per_m2": 9.37, "asymmetry": 0.62, "isotope": "73Ge", "quadrupole_coupling_size_MHz": 44.4, "highest_NQR_line_MHz": 7.17}, "O1": {"Vzz_1e21_V_per_m2": 8.79, "asymmetry": 0.37, "isotope": "17O", "quadrupole_coupling_size_MHz": 5.44, "highest_NQR_line_MHz": 1.59}, "O2": {"Vzz_1e21_V_per_m2": 10.9, "asymmetry": 0.33, "isotope": "17O", "quadrupole_coupling_size_MHz": 6.74, "highest_NQR_line_MHz": 1.98}, "O3": {"Vzz_1e21_V_per_m2": 9.47, "asymmetry": 0.12, "isotope": "17O", "quadrupole_coupling_size_MHz": 5.86, "highest_NQR_line_MHz": 1.75}, "O4": {"Vzz_1e21_V_per_m2": 10.6, "asymmetry": 0.45, "isotope": "17O", "quadrupole_coupling_size_MHz": 6.54, "highest_NQR_line_MHz": 1.89}, "O5": {"Vzz_1e21_V_per_m2": 9.68, "asymmetry": 0.7, "isotope": "17O", "quadrupole_coupling_size_MHz": 5.99, "highest_NQR_line_MHz": 1.67}, "O6": {"Vzz_1e21_V_per_m2": 8.31, "asymmetry": 0.1, "isotope": "17O", "quadrupole_coupling_size_MHz": 5.14, "highest_NQR_line_MHz": 1.54}, "O7": {"Vzz_1e21_V_per_m2": 9.73, "asymmetry": 0.64, "isotope": "17O", "quadrupole_coupling_size_MHz": 6.02, "highest_NQR_line_MHz": 1.69}}}, "ground_state": {"method": "r²SCAN", "program": "our DFT code", "energy_above_hull_meV_per_atom": 0, "magnetic_order_without_4f_moments": "none"}, "notes_on_the_results": {"notes": ["In 10²¹ V/m², Vzz comes out as +3.33 (asymmetry 0.41) at Nd. That isn't given as a value, since the 4f electrons are frozen as a round shell, which leaves out their own gradient.", "By Löwdin's projections, Al's p orbital along the axis of Vzz holds 0.43 electrons, and the two across it 0.40 each on average. These counts move charge from anions to cations, so they compare only between sites with like neighbours, and to about 0.03 electron. In our tests an imbalance of under 0.2 electron followed the gradient poorly.", "Where the asymmetry is near 1, Vzz's sign and axis say little."]}, "run_times": {"this_property": ["Our DFT code, r²SCAN single point with electric field gradients (44 atoms, 80 k-points): 26 s on 16 vCPUs (AMD EPYC).", "Our DFT code, r²SCAN single point (44 atoms, 80 k-points): 39 s on 16 vCPUs (AMD EPYC).", "Together these used 17 vCPU-minutes."]}}